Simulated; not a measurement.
{"title": "PH₂* + H* → PH* + H₂(g), at two bonded surface atoms (Si–PH₂ and Si–H) on otherwise H-covered Si(110)", "sort": "elimination from an adsorbed fragment", "process": "epitaxy on Si from the vapour, or its doping, pretreatment or contamination", "equation": "PH₂* + H* → PH* + H₂(g)", "surface": "H-covered Si(110): unreconstructed. Each dangling bond bears H, except at the reacting site. The site is two bonded surface atoms (Si and Si), of which the first bears PH₂ and the second H. In the equation, * marks a group on the surface.", "series": [{"series": "elimination from an adsorbed fragment, as the reaction changes (crystal: Si; face: (110); cover of the other sites: H; site: two bonded surface atoms)", "what_changes": "the reaction", "here": "PH₂* + H* → PH* + H₂(g), at two bonded surface atoms (Si–PH₂ and Si–H)"}, {"series": "elimination from an adsorbed fragment, as the face changes (reaction: PH₂* + H* → PH* + H₂(g); crystal: Si; cover of the other sites: H)", "what_changes": "the face", "here": "(110), at two bonded surface atoms (Si–PH₂ and Si–H)"}, {"series": "elimination from an adsorbed fragment, as the crystal changes (reaction: PH₂* + H* → PH* + H₂(g); face: (110); cover of the other sites: H; site: two bonded surface atoms)", "what_changes": "the crystal", "here": "Si, at two bonded surface atoms (Si–PH₂ and Si–H)"}, {"series": "elimination from an adsorbed fragment, as the site's atoms change (reaction: PH₂* + H* → PH* + H₂(g); crystal: Si; face: (110); cover of the other sites: H; site: two bonded surface atoms)", "what_changes": "the site's atoms", "here": "at two bonded surface atoms (Si–PH₂ and Si–H)"}], "method": {"slab": "The slab has 5 atomic layers, and was built at the bulk's r²SCAN+rVV10 lattice constants. Its lowest layer is held, as is the underside's ending of H. The top's reconstruction and cover were chosen, and weren't tested against others. For this record DFT relaxed all but the 24 held atoms of the slab's 86 (Si₆₀PH₂₅), in a periodic cell of 11.53 by 10.87 Å at 90° (1.25 nm²) that is 25 Å high. Any DFT that went into making the slab beforehand, as for its lattice constants, was done in our DFT code, another plane-wave PAW code.", "dft": "Plane-wave PAW DFT in VASP 6.6.1, with a cutoff of 500 eV, a 2×2 mesh of k-points shifted from Γ by 0.5 and 0.5 of a step, Gaussian smearing of 0.02 eV and a dipole correction. Each gas is one molecule in a box, at the same cutoff. The PAW datasets are VASP's H_GW, P_h and Si, whose projectors are applied in real space on slabs. Structures were converged on r²SCAN+rVV10's own forces, to 0.03 eV/Å unless a doubt says otherwise, by our optimiser, in which a learned potential only chooses the next point. Each energy is then a single point from a fresh start, with its total moment held at a whole number. Where a closed shell on a slab had orbitals that polarise easily, or a narrow gap, a start with opposed moments was tried too, and a triplet if that won, if the gap was narrow or, in r²SCAN+rVV10, if one atom had filled and empty levels close together. A molecule with a small gap was tried at other total moments. Other methods began from r²SCAN+rVV10's moments, and on a slab kept an open shell's total. The lowest state is given, and that search can miss a lower one. The values in HSE06-D3(BJ), rev-vdW-DF2 and RPBE are such single points on r²SCAN+rVV10's structures, and not those methods' own minima or saddles. RPBE has no dispersion term, so can put a state that dispersion binds, as it does a large adsorbed molecule, far too high. Short launches in RPBE start each run, seed its spins, and print the charges of r²SCAN+rVV10's orbitals, which they then hold still. Their energies and forces, of which VASP can warn, aren't used.", "search": "Paths were searched with the potential PET-MAD (PET-MAD-S 1.6, learned from r²SCAN without spin), with D3(BJ) added. From 4 choices of reacting atoms it relaxed 284 poses with the bonds half made, tried to climb from 5 of them to saddles, and drove the bonds from 30 other starts, and found 32 paths, repeats included. The choices were of these sorts: the group's H leaves with the other site's H; the group's H leaves with the other site's H, and its P atom bonds to that site. 4 of the lowest paths were then tried in DFT. The record gives one that runs downhill from the gas if there is one, and otherwise the lowest, preferring those without side reactions. Each saddle has a negative curvature in DFT, and was followed down on both sides. A lower path, or another reaction altogether, may exist.", "zero_point_terms": "They are harmonic, from the vibrations of 9 atoms at and around the reacting bonds, with all the others held. Each is for r²SCAN+rVV10's own states, and needn't suit a method whose value is between others. DFT's are from central differences of 0.03 Å, which soften the turning of an X–H, so that a free H₂'s or HF's reads up to about 200i cm⁻¹. "}, "known_errors": ["This sort of step hasn't been checked against measurements. Where 17 of our saddles' energies from the gas were set against experiments, mostly for small molecules on silicon and metals, r²SCAN+rVV10 was off by 0.38 eV on average (70% of their mean size), and too low in 16. On the same structures the error was 0.30 eV (55%) in rev-vdW-DF2, 0.28 eV (51%) in RPBE. These checks, and any counts of repeated searches, are from calculations in our DFT code, another code. On our DFT code's structures for 81 cases, VASP's barriers and energies differed from that code's by a mean 0.016 eV in r²SCAN+rVV10 (1.4% of their mean size), by 0.009 eV or less in HSE06-D3(BJ) and RPBE (under 1%), and by 0.031 eV in rev-vdW-DF2 (3%). In the 38 quickest of 64 cases that were repeated whole, r²SCAN+rVV10's values differed by a median 0.013 eV (1%). But three of those searches ended with another path or site, and had values up to fourfold, or 1.5 eV, apart.", "In 94 random steps of this kind, a second search with two to four times the tries found a path more than 0.1 eV lower, or one with no barrier, in 6, where barriers averaged 1.0 eV. Six slower ones hadn't ended, and neither search can find a mechanism that wasn't among its routes.", "In our DFT code, a finer k-mesh moved barriers and reaction energies by under 0.01 eV on average (under 1%), and by 0.17 eV at most.", "Energies are electronic ones, extrapolated to no smearing, with no zero-point, thermal or entropy terms and no spin–orbit coupling. They hold for this slab and coverage, and the slab's size wasn't varied for this case."], "doubts": ["Some of these results are doubtful; see the notes after them."], "reacting_bonds": {"site_and_mechanism": "the group's H leaves with the other site's H", "bonds_to_form": ["H85–H83"], "bonds_to_break": ["P84–H85", "Si2–H83"]}, "outcome": "One saddle was found on the path.", "values": [{"quantity": "barrier", "definition": "The energy of the saddle less that of the surface before the step.", "eV": {"r²SCAN+rVV10": 2.37, "HSE06-D3(BJ)": 2.42, "rev-vdW-DF2": 2.18, "RPBE": 2.24}, "agreement": "The slab's 3 methods with dispersion span 0.24 eV, or 10% of r²SCAN+rVV10's value.", "zero_point_term_to_add_eV": {"r²SCAN+rVV10": -0.13}}, {"quantity": "reverse barrier", "definition": "The energy of the saddle less that of the path's end.", "eV": {"r²SCAN+rVV10": 0.07, "HSE06-D3(BJ)": 0.08, "rev-vdW-DF2": -0.06, "RPBE": 0.07}, "agreement": "The slab's 3 methods with dispersion disagree on the sign, and span 0.14 eV.", "zero_point_term_to_add_eV": {"r²SCAN+rVV10": 0.04}}, {"quantity": "largest rise", "definition": "Each method's own largest rise from one state to a later one, between the reactants and the products, among the states that it calculated. In r²SCAN+rVV10 it's from the surface before the step to the saddle.", "eV": {"r²SCAN+rVV10": 2.37, "HSE06-D3(BJ)": 2.42, "rev-vdW-DF2": 2.31, "RPBE": 2.24}, "agreement": "The slab's 3 methods with dispersion span 0.11 eV, or 5% of r²SCAN+rVV10's value.", "zero_point_term_to_add_eV": {"r²SCAN+rVV10": -0.13}}, {"quantity": "reaction energy", "definition": "The energy of the products apart less that of the surface before the step. It's negative where the step releases energy. The surface after was relaxed from this path's end, and may not be in its lowest form.", "eV": {"r²SCAN+rVV10": 2.33, "HSE06-D3(BJ)": 2.4, "rev-vdW-DF2": 2.31, "RPBE": 2.14}, "agreement": "The slab's 3 methods with dispersion agree on the sign, and span 0.09 eV, or 4% of r²SCAN+rVV10's value. RPBE, without dispersion, has the same sign as r²SCAN+rVV10.", "zero_point_term_to_add_eV": {"r²SCAN+rVV10": -0.2}}, {"quantity": "reaction energy to the lowest product found", "definition": "The same equation's energy, to the lowest product of a separate search over sites and conformers, which a learned potential proposed and DFT relaxed. No path to that product was calculated. This case's series take this value. Its route or site, before it relaxed: the group's H leaves with the other site's H, and its P atom bonds to that site. In it Si2 is bonded to P84, Si5, Si14 and Si4; P84 is bonded to H86, Si2 and Si5. Its total moment in r²SCAN+rVV10 is 0.0 μB, unlike that of the surface after the step.", "eV": {"r²SCAN+rVV10": 1.57, "HSE06-D3(BJ)": 1.65, "rev-vdW-DF2": 1.48, "RPBE": 1.32}, "agreement": "The slab's 3 methods with dispersion agree on the sign, and span 0.17 eV, or 11% of r²SCAN+rVV10's value. RPBE, without dispersion, has the same sign as r²SCAN+rVV10."}, {"quantity": "reaction energy before anything leaves", "definition": "The energy of the path's end less that of the surface before the step.", "eV": {"r²SCAN+rVV10": 2.3, "HSE06-D3(BJ)": 2.35, "rev-vdW-DF2": 2.24, "RPBE": 2.17}, "agreement": "The slab's 3 methods with dispersion agree on the sign, and span 0.11 eV, or 5% of r²SCAN+rVV10's value. RPBE, without dispersion, has the same sign as r²SCAN+rVV10.", "zero_point_term_to_add_eV": {"r²SCAN+rVV10": -0.18}}, {"quantity": "desorption energy of what leaves", "definition": "The energy of the products apart less that of the path's end. It includes the surface's relaxation afterwards, and no barrier to it was searched for.", "eV": {"r²SCAN+rVV10": 0.03, "HSE06-D3(BJ)": 0.05, "rev-vdW-DF2": 0.07, "RPBE": -0.03}, "agreement": "The slab's 3 methods with dispersion agree on the sign, and span 0.04 eV.", "zero_point_term_to_add_eV": {"r²SCAN+rVV10": -0.02}}], "rate_constants": {"about": "log₁₀ of rates in s⁻¹ over one saddle at one site, by harmonic transition-state theory. Each takes its method's energies, and r²SCAN+rVV10's quantum vibrations of the atoms that the zero-point terms cover, with those under 50 cm⁻¹ raised to that. The spread is that of the methods with dispersion. It isn't the whole error, since tunnelling, other paths, anharmonic motion and the other atoms' entropy are left out. None is given where a barrier is too low for the theory, or from a molecule that the method binds by under 3kT. They haven't been checked against measurements, and aren't rates of growth or etching.", "tables": [{"of": "From the surface before the step over the saddle.", "rates": [{"celsius": 400, "log10_per_second": {"r²SCAN+rVV10": -3.1, "HSE06-D3(BJ)": -3.5, "rev-vdW-DF2": -1.7, "RPBE": -2.2}, "spread_in_decades": 1.8}, {"celsius": 600, "log10_per_second": {"r²SCAN+rVV10": 0.9, "HSE06-D3(BJ)": 0.6, "rev-vdW-DF2": 2.0, "RPBE": 1.6}, "spread_in_decades": 1.4}, {"celsius": 800, "log10_per_second": {"r²SCAN+rVV10": 3.4, "HSE06-D3(BJ)": 3.2, "rev-vdW-DF2": 4.3, "RPBE": 4.0}, "spread_in_decades": 1.1}, {"celsius": 1000, "log10_per_second": {"r²SCAN+rVV10": 5.2, "HSE06-D3(BJ)": 5.0, "rev-vdW-DF2": 5.9, "RPBE": 5.7}, "spread_in_decades": 0.9}]}]}, "notes": ["In rev-vdW-DF2 the atoms' moments differ much from r²SCAN+rVV10's in the saddle.", "HSE06-D3(BJ)'s exact exchange is on VASP's coarser grid (PRECFOCK = Fast). "], "states": {"about": "All of these are r²SCAN+rVV10's, unless a key names another method. An atom's number is its place in the cell, and a bonded neighbour is any atom within about 1.3 times the sum of the covalent radii, which at a saddle can be a mere contact. Energies count from the surface before the step, with any arriving gas far away. An imaginary wavenumber is from DFT's curvature along a direction that the optimiser's model gave, so its size is roughly a lower limit. Stiff vibrations are the harmonic ones above 1300 cm⁻¹, of the atoms around the reacting bonds alone. An atom's moment is that within its Voronoi cell. A slab's gap and edges are those of the whole thin slab at its k-points, surface states and underside included, so they aren't the material's own. Those points omit Γ, so they can overstate even the slab's gap, and serve only to compare states. Where a molecule has no bound empty level, its LUMO is a state of its box. The dipole is the whole cell's, and is positive where its positive end is on top. Bader's charges are left out where their basins were doubtful, and on a slab with covalent bonds between like atoms, where their signs can mislead. Hirshfeld's are on another scale, and are usually several times smaller. ", "in_order": [{"state": "the surface before the step", "is": "a minimum", "energy_eV": 0.0, "lengths_Å": {"H85–H83": 3.15, "P84–H85": 1.42, "Si2–H83": 1.5}, "stiff_vibrations_per_cm": [2140, 2145, 2356, 2374], "bonded_neighbours_Å": {"Si2": "H83 1.50, Si14 2.34, Si5 2.34, Si4 2.35", "H83": "Si2 1.50", "P84": "H86 1.42, H85 1.42, Si5 2.28", "H85": "P84 1.42"}, "hirshfeld_charges_e": {"Si2": 0.06, "H83": -0.07, "P84": 0.02, "H85": -0.01}, "gap_eV": {"r²SCAN+rVV10": 2.05, "HSE06-D3(BJ)": 2.49}, "band_edges_from_the_vacuum_eV": {"r²SCAN+rVV10": {"highest_filled": -5.29, "lowest_empty": -3.24}, "HSE06-D3(BJ)": {"highest_filled": -5.52, "lowest_empty": -3.03}}, "dipole_e_Å": 0.0}, {"state": "the path's start", "is": "a minimum", "energy_eV": 0.0, "lengths_Å": {"H85–H83": 3.07, "P84–H85": 1.42, "Si2–H83": 1.5}}, {"state": "the saddle", "is": "a saddle", "energy_eV": 2.37, "lengths_Å": {"H85–H83": 0.78, "P84–H85": 2.37, "Si2–H83": 2.37}, "angles_deg": {"P84–H85–H83": 138, "Si2–H83–H85": 119}, "imaginary_wavenumber_per_cm": 314, "stiff_vibrations_per_cm": [2146, 2338, 3524], "bonded_neighbours_Å": {"Si2": "Si4 2.33, Si14 2.33, Si5 2.34", "H83": "H85 0.78", "P84": "H86 1.43, Si5 2.23", "H85": "H83 0.78"}, "hirshfeld_charges_e": {"Si2": 0.06, "H83": -0.03, "P84": 0.01, "H85": -0.03}, "moments_muB": {"cell": 0.0, "P84": -0.49, "Si2": 0.41}, "gap_eV": {"r²SCAN+rVV10": 1.09, "HSE06-D3(BJ)": 1.46}, "dipole_e_Å": -0.1}, {"state": "the path's end", "is": "a minimum", "energy_eV": 2.3, "lengths_Å": {"H85–H83": 0.75, "P84–H85": 3.19, "Si2–H83": 3.49}, "stiff_vibrations_per_cm": [2148, 2344, 4332], "bonded_neighbours_Å": {"Si2": "Si4 2.33, Si14 2.33, Si5 2.34", "H83": "H85 0.75", "P84": "H86 1.43, Si5 2.25", "H85": "H83 0.75"}, "hirshfeld_charges_e": {"Si2": 0.03, "H83": -0.01, "P84": 0.03, "H85": -0.01}, "moments_muB": {"cell": 0.0, "P84": -0.69, "Si2": 0.61}, "gap_eV": {"r²SCAN+rVV10": 0.96, "HSE06-D3(BJ)": 1.4}, "dipole_e_Å": -0.07}, {"state": "the surface after the step", "is": "a minimum", "stiff_vibrations_per_cm": [2149, 2349], "bonded_neighbours_Å": {"Si2": "Si14 2.32, Si4 2.33, Si5 2.33", "P84": "H86 1.43, Si5 2.25"}, "hirshfeld_charges_e": {"Si2": 0.02, "P84": 0.02}, "moments_muB": {"cell": 2.0, "P84": 0.74, "Si2": 0.67}, "gap_eV": {"r²SCAN+rVV10": 0.95, "HSE06-D3(BJ)": 1.4}, "band_edges_from_the_vacuum_eV": {"r²SCAN+rVV10": {"highest_filled": -5.14, "lowest_empty": -4.19}, "HSE06-D3(BJ)": {"highest_filled": -5.33, "lowest_empty": -3.94}}, "dipole_e_Å": -0.08}, {"state": "the leaving gas", "is": "a molecule of H₂", "lengths_Å": {"H85–H83": 0.74}, "stiff_vibrations_per_cm": [4376], "bonded_neighbours_Å": {"H83": "H85 0.74", "H85": "H83 0.74"}, "hirshfeld_charges_e": {"H83": 0.0, "H85": 0.0}, "homo_lumo_gap_eV": {"r²SCAN+rVV10": 10.87, "HSE06-D3(BJ)": 11.46}}]}, "structures": {"about": "Positions in Å of the reacting groups and the atoms that hold them, with the vacuum along +z. The slab is periodic in its plane, so two bonded atoms may be printed a cell apart. The minima and saddles are r²SCAN+rVV10's.", "the path's start": "Si2 3.85 1.35 14.85; Si4 1.93 2.70 14.87; Si5 5.78 2.68 14.89; Si14 3.84 -0.01 12.94; H83 3.85 0.48 16.07; P84 5.74 3.79 16.88; H85 5.50 2.58 17.59; H86 7.14 3.72 17.08", "the saddle": "Si2 3.88 1.42 14.79; Si4 1.94 2.70 14.88; Si5 5.82 2.72 14.93; Si14 3.85 -0.01 12.94; H83 4.24 1.40 17.13; P84 5.78 3.96 16.79; H85 4.61 2.01 17.46; H86 7.07 3.50 17.19", "the path's end": "Si2 3.85 1.40 14.81; Si4 1.93 2.70 14.88; Si5 5.79 2.69 14.93; Si14 3.85 0.00 12.95; H83 5.21 0.53 17.90; P84 5.78 3.96 16.79; H85 5.47 1.14 18.24; H86 7.15 3.68 17.06"}, "notes_on_the_results": {"doubts": ["On this path the group's P atom doesn't bond to the site that has lost its H. So the path's reaction energy, and any reverse barrier, are those of a form that lies well above the lowest product.", "The total spin changes between the path's end and the products apart. The crossing between the spin states wasn't calculated, and may lie higher or slow the step."]}, "run_times": ["relaxations with the learned potential PET-MAD and D3(BJ) (86 atoms): 55 s on 8 vCPUs (AMD EPYC).", "search for the step's paths with the learned potential PET-MAD and D3(BJ), 2 runs (86 atoms): 1,538 to 2,092 s each on 16 vCPUs (AMD EPYC).", "r²SCAN+rVV10 relaxation in VASP, with the learned potential PET-MAD choosing the steps, 3 runs (84 to 86 atoms): 258 to 1,556 s each on 32 vCPUs (AMD EPYC).", "r²SCAN+rVV10 single point in VASP, after a rough start in RPBE, 10 runs (84 to 86 atoms): 277 to 4,514 s each on 32 vCPUs (AMD EPYC, Intel Xeon).", "r²SCAN+rVV10 search for saddles and their ends in VASP, with the learned potential PET-MAD choosing the steps, 3 runs (86 atoms): 13,922 to 65,649 s each on 32 vCPUs (AMD EPYC, Intel Xeon).", "search for the lowest product with the learned potential PET-MAD and D3(BJ) (86 atoms): 202 s on 16 vCPUs (AMD EPYC).", "r²SCAN+rVV10 relaxation of a molecule in VASP, with the learned potential PET-MAD choosing the steps, 2 runs (2 atoms): 49 to 95 s each on 8 vCPUs (AMD EPYC, Intel Xeon).", "r²SCAN+rVV10 single point of a molecule in VASP, after a rough start in RPBE, 2 runs (2 atoms): 71 to 92 s each on 8 vCPUs (AMD EPYC, Intel Xeon).", "rev-vdW-DF2 single point of a molecule in VASP, after a rough start in RPBE, 2 runs (2 atoms): 29 to 34 s each on 8 vCPUs (AMD EPYC, Intel Xeon).", "RPBE single point of a molecule in VASP, after a rough start in RPBE, 2 runs (2 atoms): 15 to 17 s each on 8 vCPUs (AMD EPYC, Intel Xeon).", "HSE06-D3(BJ) single point of a molecule in VASP, after a rough start in RPBE, 2 runs (2 atoms): 27 to 28 s each on 8 vCPUs (AMD EPYC).", "rev-vdW-DF2 single point in VASP, after a rough start in RPBE, 2 runs (84 to 86 atoms): 183 to 269 s each on 16 vCPUs (AMD EPYC).", "RPBE single point in VASP, after a rough start in RPBE, 2 runs (84 to 86 atoms): 160 to 223 s each on 16 vCPUs (AMD EPYC).", "HSE06-D3(BJ) single point in VASP, after a rough start in RPBE, 5 runs (84 to 86 atoms): 1,092 to 2,164 s each on 32 vCPUs (AMD EPYC, Intel Xeon).", "r²SCAN+rVV10 force constants by finite differences in VASP, 5 runs (84 to 86 atoms): 2,759 to 9,377 s each on 32 vCPUs (AMD EPYC, Intel Xeon).", "r²SCAN+rVV10 force constants by finite differences in VASP, 2 runs (2 atoms): 287 to 318 s each on 8 vCPUs (AMD EPYC).", "rev-vdW-DF2 single point in VASP, after a rough start in RPBE, 3 runs (84 to 86 atoms): 292 to 907 s each on 32 vCPUs (AMD EPYC, Intel Xeon).", "RPBE single point in VASP, after a rough start in RPBE, 3 runs (84 to 86 atoms): 180 to 283 s each on 32 vCPUs (AMD EPYC, Intel Xeon)."]}